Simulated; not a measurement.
{"formula": "Ba3Sc4O9", "space_group": "R-3", "property": "surface energy and band edges", "of": {"face": "(0 2 -2 7)", "termination": "Ba (out of Ba3Sc4O7), with O at 1.59 Å, Ba2Sc4O7 (out of Ba3Sc4O7) at 1.92 Å and O at 2.25 Å beneath it as cut"}, "method": {"name": "r²SCAN on a slab, with HSE06 for the band edges that are marked so", "program": "dft", "known_error": "In our tests on ten faces, ionisation energies were on average 0.4 eV off in HSE06 and 0.8 in r²SCAN, and up to 1.1 and 1.7 too low (MgO), and seven faces' affinities 0.3 and 0.4 eV off on average, and up to 0.9 and 1.2; the surface energy is untested."}, "notes": ["The band edges are the crystal's own, and leave out the face's states in the gap.", "The cut isn't flat, but goes round some atoms.", "The cut breaks 19.3 Ba–O (2.68 to 3.15 Å) and 8.8 Sc–O (2.07 to 2.24 Å) bonds per nm², for the two new faces together.", "The slab is bare and stoichiometric. A learned potential (PET-OMat) chose its cut and starting positions, from which r²SCAN relaxed it, with its middle held. A reconstruction may have been missed.", "The remaining notes are on the crystal's structure and ground state.", "The gap in r²SCAN is typically 20 to 30% too narrow, by our tests."], "caution": "Some of these results are doubtful; see the notes after them.", "values": {"surface_energy_J_per_m2": 1.06, "ionisation_energy_eV": 3.77, "electron_affinity_eV": -0.32, "ionisation_energy_hse06_eV": 4.37, "electron_affinity_hse06_eV": -0.72, "gap_at_face_eV": 2.62, "filled_surface_states_above_valence_top_eV": 0.25, "empty_surface_states_below_conduction_bottom_eV": 1.22, "tensile_surface_stress_averaged_over_directions_N_per_m": 1.3, "outer_atoms_move_out_from_slab_middle_A": {"Ba": -0.19}}, "structure": {"cell": {"a": 5.791, "c": 23.806}, "sites": [["Ba", "3a", 0, 0, 0], ["Ba", "6c", 0, 0, 0.4213], ["Sc", "6c", 0, 0, 0.1577], ["Sc", "6c", 0, 0, 0.2821], ["O", "9e", 0.5, 0, 0], ["O", "18f", 0.011, 0.4824, 0.4438]], "relaxed_in": "r²SCAN", "starting_structure": "a guess, made by putting other elements into another crystal's structure, and relaxing or resizing it with learned potentials", "slab": {"atoms": 144, "thickness_A": 18.2, "surface_cell": {"a": 5.79, "b": 19.93, "gamma": 81.6}}}, "ground_state": {"method": "r²SCAN", "program": "dft", "energy_above_hull_meV_per_atom": 0, "magnetic_order": "none"}, "notes_on_the_results": {"notes": ["The lowest of the face's empty states lies only 0.90 eV under the vacuum level, and so may reach well outside the face.", "The gap at the face isn't converged with thickness: a thinner slab's is at most 2.16 eV.", "The surface stress isn't converged with thickness: a thinner slab gives 1.0 N/m.", "Another cut of this face, which the learned potential puts about as low or lower, wasn't calculated to the end or failed a check."]}, "run_times": {"this_property": ["The learned potential PET-OMat, first guess at the structure, which DFT may not use (16 atoms): 9 s on 4 vCPUs (AMD EPYC).", "The learned potential PET-OMat, screening and relaxations of candidate slabs, 4 runs: from 2.1 min (at most 128 atoms, 1 face) to 6.7 min (at most 128 atoms, 14 faces) on 16 vCPUs, summing to 14 min.", "r²SCAN single point, 12 runs (cell with vacuum): from 11 s (48 atoms, 16 k-points) to 3.0 min (160 atoms, 8 k-points) on 16 vCPUs (AMD EPYC), summing to 12 min.", "r²SCAN single point, 6 runs: from 8 s (16 atoms, 4×4×4 k-mesh) to 35 s (32 atoms, 48 k-points) on 4 vCPUs (AMD EPYC), summing to 1.8 min.", "r²SCAN relaxation in a fixed cell, 9 runs (cell with vacuum): from 13 s (32 atoms, 9 k-points, 7 steps) to 2.1 min (160 atoms, 3 k-points, 10 steps) on 16 vCPUs (AMD EPYC), summing to 8.9 min.", "r²SCAN single point with band energies, 4 runs (cell with vacuum): from 26 s (48 atoms, 16 k-points, bands at 14 k-points) to 5.2 min (160 atoms, 8 k-points, bands at 22 k-points) on 16 vCPUs (AMD EPYC), summing to 12 min.", "r²SCAN single point with band energies, 2 runs (16 atoms, bands at 1 k-point): 6 s (25 k-points) and 7 s (32 k-points) on 4 vCPUs (AMD EPYC).", "HSE06 single point with band energies (16 atoms, 25 k-points, bands at 5 k-points): 15 s on 16 vCPUs (AMD EPYC).", "HSE06 single point, 4 runs (cell with vacuum): from 38 s (32 atoms, 9 k-points) to 3.4 min (96 atoms, 3 k-points) on 16 vCPUs (AMD EPYC), summing to 8.6 min.", "Together these used 15 vCPU-hours.", "These runs were for 5 cuts of its faces together."]}}